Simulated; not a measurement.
{"property": "binding energies and charge levels of a defect pair", "host": "bixbyite In₂O₃", "formula": "In2O3", "space_group": "Ia-3", "defect": "Al on a site of In next to Ga on a site of In", "symbol": "Al_In–Ga_In", "method": "The defects' values and the gaps are calculated by DFT, and not measured. The main ones are the hybrid HSE06's, with PBE0's and r²SCAN's beside them where those were obtained. The program is the DFT code, a plane-wave PAW code, at 420 eV, with one mean-value k-point in each supercell. In every functional the cell is held at r²SCAN's lattice, and the host's sites and the distances between them are r²SCAN's. At each charge r²SCAN relaxed many starts in the small cell (sites, bonds made or broken, spins and random moves), and the best of those in the main cell. HSE06 then relaxed the best few at the charges that might be stable, with further starts where a carrier might settle on one atom. PBE0, whose gap is wider, relaxed HSE06's lowest states again. Charged cells have Kumagai and Oba's correction (Phys. Rev. B 89, 195205), by our own code, with the static permittivity. Band edges are the perfect crystal's in the same functional, a hybrid's from a coarse mesh plus r²SCAN's change to a fine one, and they aren't shifted to the measured gap. As a check of the size, r²SCAN's lowest structures were relaxed again in the large cell. There is no spin–orbit coupling, dispersion term or vibrational energy. Each run's spin is collinear and fixed. Open shells with no net spin were tried only on dangling bonds in a covalent crystal, or where some moments had turned over by themselves. Holes on separate anions were mostly tried only with parallel spins, so their net spin is undecided.", "known_error": "Against 60 measured levels of pairs, most of them in Si and none a deep one in an oxide, this method's HSE06 missed by 0.09 eV on average and by at most 0.42, so close levels or spins may be in the wrong order, and 14 of the 60 came out metastable or at or beyond a band's edge. Against 18 measured binding energies HSE06 missed by 0.21 eV on average and by at most 0.74, nearly always binding too strongly. Other functionals' values weren't checked against measurements. Levels in wide-gap oxides and nitrides are probably less sure, since they move with the share of exact exchange. The large cell moved about 95% of r²SCAN's levels and bindings by 0.09 eV or less, though it tends to move a layered host's further. Searching 61 defects again, with three times the random moves, found a lower state in HSE06 for 5 of them, by 0.2 to 0.5 eV, and at 7 of 183 stable charges.", "definitions": "The two parts are nearest neighbours of their kinds of site, and an interstitial lies beside its partner or on an atom beside it. A binding energy is the separate parts' energy less the pair's, so it's positive where they attract. At a fixed charge the parts share it in the cheapest way that their counted states allow, which may leave a hole (h⁺) or an electron (e⁻) to the crystal. At a given Fermi level each has its own stable charge, and electrons come and go at that level. A neutral defect is the lowest of its neutral state and its charged ones with their carriers given to the crystal, at the band's edge or self-trapped. Each charge has the lowest sites, shape and spin that were found for it, so a level may join states on unlike sites. Levels are thermodynamic. Stable charges, structures and unlabelled values are HSE06's. A level at or just beyond an edge is of a localised state, and may lie inside the real gap, above all where HSE06's is too narrow. Another functional's values are for the same charges, from its own valence band, and may lie outside its own gap. They're left out where no such state was obtained in it, or its lowest isn't counted. A state isn't counted if a carrier has over 30% of its weight spread on the far half of the atoms, so shallow, hydrogen-like levels are missing, and such a donor or acceptor shows as charged across the gap. Nor is one in which the host breaks down at an extreme charge, by joining its anions with more holes than the parts bring or by further atoms leaving their sites, though most that have a milder charge's shape do count, as do most pairs with v_O at +2. Such states weren't searched in full. A state's energy is its cell's less the perfect cell's, with its electrons exchanged at the valence band's top and no reservoir for its atoms. Its nearest atoms are in Å from its middle. An atom's moment is the spin in its share of the cell, which can be a neighbour's dangling bond's. A small v is a vacancy.", "band_gap_eV": {"HSE06": 2.6, "PBE0": 3.3, "r2SCAN": 1.66}, "binding_energies": {"at_fixed_charge": [{"reaction": "Al_In(+1) + Ga_In(0) → Al_In–Ga_In(+1)", "binding_eV": {"HSE06": 0.11, "PBE0": 0.12, "r2SCAN": 0.07, "r2SCAN_in_the_large_cell": 0.08}}, {"reaction": "Al_In(0) + Ga_In(0) → Al_In–Ga_In(0)", "binding_eV": {"HSE06": -0.14, "PBE0": -0.14, "r2SCAN": -0.16, "r2SCAN_in_the_large_cell": -0.14}}], "by_fermi_level_in_HSE06": [{"fermi_level": "the host's own trapped hole's", "reaction": "Al_In(+1) + Ga_In(+1) + e⁻ → Al_In–Ga_In(+1)", "binding_eV": {"HSE06": -0.02}}, {"fermi_level": "mid-gap", "reaction": "Al_In(0) + Ga_In(0) → Al_In–Ga_In(0)", "binding_eV": {"HSE06": -0.14}}, {"fermi_level": "the conduction band's bottom", "reaction": "Al_In(0) + Ga_In(0) → Al_In–Ga_In(0)", "binding_eV": {"HSE06": -0.14}}], "between_neutral_defects_in_HSE06": {"binding_eV": {"HSE06": -0.14}, "with_their_carriers_in_the_crystal": []}}, "stable_charges_in_HSE06": [1, 0], "charge_transition_levels": [{"transition": "(+1/0)", "above_valence_band_eV": {"HSE06": 0.66, "PBE0": 1.05, "r2SCAN": 0.04, "r2SCAN_in_the_large_cell": 0.01}, "below_conduction_band_in_HSE06_eV": 1.94}], "parts_alone": {"Al_In": {"stable_charges_in_HSE06": [1, 0], "charge_transition_levels": [{"transition": "(+1/0)", "above_valence_band_eV": {"HSE06": 0.41, "PBE0": 0.79, "r2SCAN": -0.19, "r2SCAN_in_the_large_cell": -0.2}, "below_conduction_band_in_HSE06_eV": 2.19}]}, "Ga_In": {"stable_charges_in_HSE06": [1, 0], "charge_transition_levels": [{"transition": "(+1/0)", "above_valence_band_eV": {"HSE06": 0.24, "PBE0": 0.62}, "below_conduction_band_in_HSE06_eV": 2.36}]}}, "states": [{"method": "HSE06", "charge": 1, "stable_for_fermi_levels_eV": [0.0, 0.66], "net_spin_μB": 1, "structure": "One Al lies on a 6-fold site of In, with 6 O at 1.91 to 2.05 Å. One Ga lies on a 6-fold site of In, with 5 O at 1.91 to 2.06 Å. Those two atoms are 3.57 Å apart. Its largest moments, in μB, are 0.81 on O and 0.11 on O.", "energy_eV": {"HSE06": 6878.431}, "of_which_Kumagai_Oba_correction_eV": -0.022, "nearest_atoms": ["Al 0.06 -1.34 1.17", "Ga -0.06 1.34 -1.17", "O -1.24 -2.54 1.91", "O -0.88 2.33 -2.59", "O 1.33 -2.13 2.42", "O 0.98 0.22 -2.40", "O 1.46 -0.15 0.51", "O -0.76 0.00 2.39", "O 1.33 2.57 -0.41", "O 0.89 -2.59 -0.16", "O -1.31 2.40 0.06", "O -0.95 -0.28 -0.26"], "next_state_found": {"method": "HSE06", "higher_by_eV": {"HSE06": 0.04}, "net_spin_μB": 1, "structure": "One Al lies on a 6-fold site of In, with 6 O at 1.90 to 2.00 Å. One Ga lies on a 6-fold site of In, with 5 O at 1.91 to 2.17 Å. Those two atoms are 3.67 Å apart. Its largest moments, in μB, are 0.84 on O."}}, {"method": "HSE06", "charge": 0, "stable_for_fermi_levels_eV": [0.66, 2.6], "net_spin_μB": 0, "structure": "One Al lies on a 6-fold site of In, with 6 O at 1.97 to 2.02 Å. One Ga lies on a 6-fold site of In, with 6 O at 1.98 to 2.15 Å. Those two atoms are 3.24 Å apart.", "energy_eV": {"HSE06": 6879.095}, "of_which_Kumagai_Oba_correction_eV": 0, "nearest_atoms": ["Al 0.00 -1.23 1.05", "Ga 0.00 1.23 -1.05", "O 1.24 0.06 0.23", "O -0.82 0.03 2.34", "O 0.90 0.23 -2.51", "O 0.82 -2.55 -0.19", "O -1.29 -2.53 1.89", "O 1.28 -2.08 2.37", "O -1.22 -0.37 -0.30", "O -1.31 2.35 0.07", "O -0.91 2.31 -2.56", "O 1.30 2.71 -0.42"], "next_state_found": {"method": "HSE06", "higher_by_eV": {"HSE06": 0.03}, "net_spin_μB": 0, "structure": "One Al lies on a 6-fold site of In, with 6 O at 1.98 to 2.07 Å. One Ga lies on a 6-fold site of In, with 6 O at 1.98 to 2.18 Å. Those two atoms are 3.77 Å apart."}}], "search": {"charges_tried": [-2, -1, 0, 1], "r2SCAN_relaxations_in_the_small_cell": 167, "r2SCAN_relaxations_in_the_main_cell": 14, "HSE06_relaxations": 10}, "host_crystal": {"lattice": "relaxed in r²SCAN", "primitive_cell_Å": ["5.0785 5.0785 5.0785", "5.0785 -5.0785 -5.0785", "-5.0785 5.0785 -5.0785"], "atoms_Å": ["In 0.0000 0.0000 0.0000", "In 0.0000 5.0785 0.0000", "In 0.0000 0.0000 -5.0785", "In 5.0785 0.0000 0.0000", "In -2.1945 5.0785 -2.5393", "In 7.2731 0.0000 -2.5393", "In 2.1945 0.0000 -2.5393", "In 2.8840 5.0785 -2.5393", "In 2.5393 2.8840 0.0000", "In 2.5393 2.1945 -5.0785", "In 7.6178 2.1945 0.0000", "In -2.5393 2.8840 -5.0785", "In 0.0000 2.5393 -7.2731", "In 5.0785 2.5393 2.1945", "In 5.0785 2.5393 -2.8840", "In 0.0000 2.5393 -2.1945", "O 0.9685 1.4232 -3.7361", "O 4.1100 3.6553 -1.3424", "O -0.9685 3.6553 -3.7361", "O 6.0471 1.4232 -1.3424", "O 0.9685 8.7339 -1.3424", "O 4.1100 -3.6553 -3.7361", "O -0.9685 6.5017 -1.3424", "O 6.0471 -1.4232 -3.7361", "O 1.3424 6.0471 -3.6553", "O 3.7361 -0.9685 -1.4232", "O 1.3424 4.1100 -1.4232", "O 3.7361 0.9685 -3.6553", "O 3.7361 6.0471 3.6553", "O 1.3424 -0.9685 -8.7339", "O 3.7361 4.1100 1.4232", "O 1.3424 0.9685 -6.5017", "O 1.4232 6.4210 0.9685", "O 3.6553 -1.3424 -6.0471", "O 3.6553 6.4210 -0.9685", "O 1.4232 -1.3424 -4.1100", "O 3.6553 3.7361 -4.1100", "O 1.4232 1.3424 -0.9685", "O 1.4232 3.7361 -6.0471", "O 3.6553 1.3424 0.9685"], "static_permittivity_in_r2SCAN_xx_yy_zz": [10.5, 10.5, 10.5], "supercells": {"small": {"atoms": 80, "nearest_image_Å": 10.2}, "main": {"atoms": 160, "nearest_image_Å": 14.4, "matrix": [[-1, 1, 0], [-1, -1, -2], [-1, -2, -1]], "k_point": [-0.02, 0.52, -0.25]}, "large": {"atoms": 320, "nearest_image_Å": 17.6}}}, "notes_on_the_results": {"notes_with_values_in_HSE06_unless_they_name_another_method": ["In HSE06 the host traps a hole by itself, 0.11 eV from the band's edge, so a further one that a defect holds no more than 0.05 eV deeper isn't counted."]}, "run_times": ["search of many r²SCAN relaxations, four at a time, in the small cell, 6 runs (80 atoms): 574 to 1,791 s each on 16 vCPUs (AMD EPYC).", "r²SCAN relaxation, in the main cell, 15 runs: 64 to 420 s each on 8 vCPUs (AMD EPYC).", "HSE06 band edges, in the primitive cell (40 atoms): 15 s on 32 vCPUs (AMD EPYC).", "r²SCAN band edges, in the primitive cell, 2 runs (40 atoms): 7 to 12 s each on 32 vCPUs (AMD EPYC).", "HSE06 relaxation, in the main cell, 11 runs: 6 to 34 s each on one H100.", "r²SCAN relaxation, in the large cell: 54 s on 32 vCPUs (AMD EPYC).", "r²SCAN relaxation, in the large cell, 2 runs: 7 to 12 s each on one H100.", "PBE0 relaxation, in the main cell, 3 runs: 7 to 12 s each on one H100.", "PBE0 band edges, in the primitive cell (40 atoms): 12 s on 32 vCPUs (AMD EPYC)."]}